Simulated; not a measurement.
{"formula": "La4AgO7", "space_group": "C2/m", "property": "lattice thermal conductivity", "of": {"temperature_K": 300}, "method": {"name": "harmonic phonons by finite displacements in r²SCAN", "program": "Our DFT code for the forces and phonopy 4.13 for the interpolation, with our own scripts for the force constants and sums", "known_error": "In our tests of r²SCAN, 11 of 136 crystals with a measured structure had an imaginary mode, and in 7 crystals whose lowest mode was at 20i to 73i cm⁻¹, VASP's lay within 9 cm⁻¹ of it."}, "notes": ["The electrons are smeared by 0.15 eV, which weakens any anomaly that comes from the Fermi surface.", "In a metal an imaginary mode can depend on the functional: in our test on a compound without moments, one of about 70i cm⁻¹ in r²SCAN was a real 75 in PBEsol.", "The k-points can move a metal's low modes far: in our tests a denser mesh raised one by half in one metal, and made a large imaginary one real in another.", "Wavevectors q are in the reciprocal axes of the conventional cell."], "caution": "Some of these results are doubtful; see the notes after them.", "structure": {"cell": {"a": 13.363, "b": 4.17, "c": 9.383, "beta": 133.6}, "sites": [["Ag", "2a", 0, 0, 0], ["La", "4i", 0.2498, 0, 0.8403], ["La", "4i", 0.4159, 0, 0.6118], ["O", "2b", 0, 0.5, 0], ["O", "4i", 0.09, 0, 0.8838], ["O", "4i", 0.2027, 0, 0.5522], ["O", "4i", 0.3647, 0, 0.3058]], "relaxed_in": "r²SCAN", "starting_structure": "a calculated one, made by putting other elements into a structure from the Materials Project or the Crystallography Open Database and relaxing it with the learned potential PET-OMat"}, "values": {"conductivity_W_per_m_K": null}, "ground_state": {"method": "r²SCAN", "program": "our DFT code", "energy_above_hull_meV_per_atom": 12, "magnetic_order": "none"}, "notes_on_the_results": {"notes": ["No conductivity was calculated, since the Boltzmann equation needs every phonon to be real.", "The imaginary modes weren't calculated again with more k-points, although too few can make one where the bands are steep.", "There are imaginary modes at 2 of the 6 wavevectors that were calculated. The lowest calculated mode is 75i cm⁻¹ at q = (1/2, 1/2, 1/2). It has 93% of its kinetic energy on O. O moves furthest. So the crystal, as calculated, would distort at 0 K, unless zero-point motion prevents it. Heat can make such a structure stable, which harmonic phonons can't show.", "The remaining notes are on the crystal's structure and ground state.", "The ground state's Fermi level lies about 0.8 eV below a gap of about 1.5 eV, with 1 hole between them for every 12 atoms.", "By the formula's charges, there are holes on its Ag or its anions, which r²SCAN may spread too far. So the real crystal may have moments or a gap, as most other salts with such holes do in our calculations."]}, "run_times": {"this_property": ["Our DFT code, r²SCAN single point, 110 runs: from 15 s (12 atoms, 384 k-points) to 69 s (24 atoms, 192 k-points) on 16 vCPUs, summing to 78 min.", "phonopy, phonon spectrum and thermal properties from given force constants (12 atoms): 2 s on 4 vCPUs (AMD EPYC).", "phonopy, phonon density of states from given force constants (12 atoms): 2 s on 4 vCPUs (AMD EPYC).", "Together these used 21 vCPU-hours."]}}